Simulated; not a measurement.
{"formula": "AgInGe2O6", "space_group": "C2/c", "property": "band gap", "method": {"name": "HSE06, without phonons or spin–orbit coupling, but for the values that name the coupling", "program": "dft", "known_error": "In our tests on 80 compounds of Cu or Ag, HSE06 missed the measured gap by 0.35 eV on average, and was usually too narrow."}, "notes": ["Coordinates of k are in the reciprocal axes of the conventional cell."], "values": {"band_gap_eV": 1.79, "gap_type": "indirect", "valence_top_at": "zone-boundary point k = (0, 1, 0)", "conduction_bottom_at": "Γ", "least_direct_gap_eV": 1.93, "least_direct_gap_at": "Γ", "band_gap_with_spin_orbit_eV": 1.74}, "structure": {"cell": {"a": 10.137, "b": 10.049, "c": 5.18, "beta": 98.53}, "sites": [["Ag", "4e", 0, 0.0763, 0.25], ["In", "4e", 0, 0.7227, 0.25], ["Ge", "8f", 0.1988, 0.4085, 0.279], ["O", "8f", 0.109, 0.2827, 0.115], ["O", "8f", 0.1317, 0.119, 0.6652], ["O", "8f", 0.1484, 0.4395, 0.5965]], "relaxed_in": "r²SCAN", "starting_structure": "a calculated one from the Alexandria database"}, "ground_state": {"method": "r²SCAN", "program": "dft", "energy_above_hull_meV_per_atom": 90, "band_gap_eV": 0.61, "magnetic_order": "none"}, "notes_on_the_results": {"notes": ["The gap with spin–orbit coupling is HSE06's, less the 0.05 eV that the coupling takes from the gap in r²SCAN on this structure."]}, "run_times": {"this_property": ["HSE06 single point with band energies (20 atoms, 75 k-points, bands at 5 k-points): 39 s on 16 vCPUs (AMD EPYC).", "r²SCAN+SOC single point with band energies (20 atoms, 64 k-points, with a search for the band edges over many further k-points): 22 s on 16 vCPUs (AMD EPYC).", "Together these used 16 vCPU-minutes.", "Of these, the runs added for a study of the band edges with spin–orbit coupling (methods run: r²SCAN+SOC) used 5.9 vCPU-minutes.", "A calculation may also rest on runs that weren't added for it."]}}